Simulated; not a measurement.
{"formula": "SiO2", "space_group": "C2/m", "property": "lattice thermal conductivity", "of": {"temperature_K": 300}, "method": {"name": "harmonic phonons by finite displacements in r²SCAN", "program": "Our DFT code for the forces and phonopy 4.13 for the interpolation, with our own scripts for the force constants and sums", "known_error": "In our tests of r²SCAN, 11 of 136 crystals with a measured structure had an imaginary mode, and in 7 crystals whose lowest mode was at 20i to 73i cm⁻¹, VASP's lay within 9 cm⁻¹ of it."}, "notes": ["Wavevectors q are in the reciprocal axes of the conventional cell.", "The remaining notes are on the crystal's structure and ground state.", "A real form can lie above another if it is made at high pressure or temperature. DFT can also misrank two forms, as r²SCAN puts rutile above anatase, and hcp Co above bcc.", "The gap in r²SCAN is typically 20 to 30% too narrow, by our tests."], "caution": "Some of these results are doubtful; see the notes after them.", "structure": {"cell": {"a": 10.447, "b": 15.105, "c": 8.938, "beta": 105.59}, "sites": [["Si", "8j", 0.0976, 0.1023, 0.3108], ["Si", "8j", 0.148, 0.2557, 0.1051], ["Si", "8j", 0.1958, 0.1025, 0.6702], ["O", "4e", 0.25, 0.25, 0], ["O", "4g", 0, 0.2745, 0], ["O", "4i", 0.1197, 0, 0.2728], ["O", "4i", 0.2373, 0, 0.7037], ["O", "8j", 0.0591, 0.122, 0.7166], ["O", "8j", 0.1541, 0.163, 0.1961], ["O", "8j", 0.1761, 0.1241, 0.4886], ["O", "8j", 0.1886, 0.3358, 0.228]], "relaxed_in": "r²SCAN", "starting_structure": "a measured one from the Crystallography Open Database"}, "values": {"conductivity_W_per_m_K": null}, "ground_state": {"method": "r²SCAN", "program": "our DFT code", "energy_above_hull_meV_per_atom": 21, "magnetic_order": "none"}, "notes_on_the_results": {"notes": ["No conductivity was calculated, since the Boltzmann equation needs every phonon to be real.", "There are imaginary modes at 6 of the 6 wavevectors that were calculated. The lowest calculated mode is 32i cm⁻¹ at q = (1/2, 1/2, 1/2). It has 100% of its kinetic energy on O. O moves furthest. So the crystal would distort at 0 K, unless zero-point motion prevents it. Heat can make such a structure stable, which harmonic phonons can't show.", "The remaining notes are on the crystal's structure and ground state.", "The crystal lies 21 meV per atom above another structure of this formula, a measured one (COD 9005017) in space group P3_221."]}, "run_times": {"this_property": ["Our DFT code, r²SCAN single point, 258 runs: from 8 s (36 atoms, 24 k-points) to 2.1 min (72 atoms, 12 k-points) on 16 vCPUs, summing to 2.4 h.", "Our DFT code, r²SCAN DFPT permittivity and Born charges with their ground state (36 atoms, 18 k-points, further k-points of its own for the field's response): 29 s on 16 vCPUs (AMD EPYC).", "phonopy, phonon spectrum and thermal properties from given force constants (36 atoms): 30 s on 4 vCPUs (Intel Xeon).", "phonopy, phonon density of states from given force constants (36 atoms): 3 s on 4 vCPUs (Intel Xeon).", "Together these used 39 vCPU-hours."]}}